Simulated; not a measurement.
{"formula": "Ti4TaIn3", "space_group": "I4/mmm", "property": "Bader charges", "method": {"name": "r²SCAN, with Bader's analysis of the density", "program": "our DFT code", "known_error": "In our tests on over 100 crystals, our DFT code's and VASP's mean charges of an element differed by 0.01 e in the median, and by about 0.3 e at most, in perchlorates, where our DFT code's match a calculation with all the electrons."}, "notes": ["A Bader charge is not an oxidation state: in a salt it's usually smaller, and in an alloy it also counts how the atoms share the space.", "Our own script averages the atoms' charges, and gives any maximum of the density on a bond between two like atoms of a non-metal or metalloid to those atoms.", "Electrons between the atoms, as in an electride, count as an atom's unless the density has a maximum there.", "The values leave out spin–orbit coupling."], "structure": {"cell": {"a": 4.613, "c": 13.836}, "sites": [["Ti", "8g", 0, 0.5, 0.1196], ["Ta", "2a", 0, 0, 0], ["In", "2b", 0, 0, 0.5], ["In", "4e", 0, 0, 0.2435]], "relaxed_in": "r²SCAN", "starting_structure": "a calculated one from the Alexandria database"}, "values": {"mean_charges_e": {"Ti": 0.96, "Ta": -0.94, "In": -0.96}, "mean_basin_volumes_Å3": {"Ti": 12.8, "Ta": 24.1, "In": 24.0}}, "ground_state": {"method": "r²SCAN", "program": "our DFT code", "energy_above_hull_meV_per_atom": 17, "magnetic_order": "none"}, "run_times": {"this_property": ["Our DFT code, r²SCAN single point with Bader charges (8 atoms, 800 k-points): 34 s on 4 vCPUs (AMD EPYC)."]}}